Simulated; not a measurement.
{"series": "AlN with 12 X on cation sites, in a cell of 48 formula units, with the dopants confined to every second basal plane, stress-free", "what_changes": "the element X", "about": "These values are gathered from the members' own records, and the series may have further members that aren't given here. A pair of members is compared in the methods that have both. The methods disagree on it if two put it in opposite orders, each by more than any stated margin, and it's otherwise too close to tell if one is within that margin. Signs are counted likewise. A percentage is null where the mean size is within the margin. Agreement between methods doesn't show that they're right.", "quantities": [{"quantity": "the rock salt phase's energy over the wurtzite phase's, in meV per formula unit", "methods_and_checks": ["DFT, from structures that the learned potential PET-MAD proposed. Each semilocal functional has its own relaxations, and any other method is a single point on those of r²SCAN+rVV10. Rock salt's cations are always quasi-random. The nearest checks against measurements follow, for r²SCAN+rVV10. The dopant's share past which rock salt is lower than wurtzite, against where it first appears in films: 33% off on 4 values (mark 25%). This missed our marks. It's 49% against 35 to 40% in AlScN, 37% against 58% in ZnMgO, and 19% against 30% in AlCrN."], "members": [{"member": "Sc", "r²SCAN+rVV10": 122.8, "r²SCAN": 168.0, "PBEsol": 45.7, "LDA": 23.8, "HSE06": 125.5}, {"member": "B", "note": "No value, as the rock salt phase distorted past our own limit of 0.40 Å rms."}, {"member": "Y", "r²SCAN+rVV10": 242.2, "r²SCAN": 279.9, "PBEsol": 166.2, "LDA": 156.8, "HSE06": 245.2}, {"member": "La", "note": "No value, as the rock salt phase distorted past our own limit of 0.40 Å rms."}, {"member": "In", "r²SCAN+rVV10": 462.5, "r²SCAN": 508.4, "PBEsol": 395.8, "LDA": 394.8, "HSE06": 482.3}], "agreement": {"margin": 2.0, "all methods": {"on_each_member's_sign": {"agree": 3, "disagree": 0}, "on_each_pair's_order": {"agree": 3, "disagree": 0}}, "r²SCAN against r²SCAN+rVV10": {"on_each_member's_sign": {"agree": 3, "disagree": 0}, "on_each_pair's_order": {"agree": 3, "disagree": 0}, "mean_difference": 42.9, "mean_absolute_difference_as_percent_of_the_mean_size": 15.6, "mean_absolute_difference_in_changes_between_members_as_percent_of_their_mean_size": 2.4}, "PBEsol against r²SCAN+rVV10": {"on_each_member's_sign": {"agree": 3, "disagree": 0}, "on_each_pair's_order": {"agree": 3, "disagree": 0}, "mean_difference": -73.3, "mean_absolute_difference_as_percent_of_the_mean_size": 26.6, "mean_absolute_difference_in_changes_between_members_as_percent_of_their_mean_size": 3.1}, "LDA against r²SCAN+rVV10": {"on_each_member's_sign": {"agree": 3, "disagree": 0}, "on_each_pair's_order": {"agree": 3, "disagree": 0}, "mean_difference": -84.0, "mean_absolute_difference_as_percent_of_the_mean_size": 30.5, "mean_absolute_difference_in_changes_between_members_as_percent_of_their_mean_size": 9.2}, "HSE06 against r²SCAN+rVV10": {"on_each_member's_sign": {"agree": 3, "disagree": 0}, "on_each_pair's_order": {"agree": 3, "disagree": 0}, "mean_difference": 8.5, "mean_absolute_difference_as_percent_of_the_mean_size": 3.1, "mean_absolute_difference_in_changes_between_members_as_percent_of_their_mean_size": 5.0}}}, {"quantity": "the wurtzite phase's gap, in eV", "methods_and_checks": ["DFT, from structures that the learned potential PET-MAD proposed. Each semilocal functional has its own relaxations, and any other method is a single point on those of r²SCAN+rVV10. The gap counts a defect's level. The nearest checks against measurements follow. The HSE06 gap, against AlScN, AlBN, AlYN and ZnMgO films: 12% off on 13 values (mark 10%); the changes are 39% off; 7 of 8 go the right way. This missed our marks."], "members": [{"member": "Sc", "r²SCAN+rVV10": 3.93, "r²SCAN": 3.95, "PBEsol": 3.5, "LDA": 3.48, "HSE06": 4.86}, {"member": "B", "r²SCAN+rVV10": 3.96, "r²SCAN": 3.96, "PBEsol": 3.31, "LDA": 3.32, "HSE06": 4.74}, {"member": "Y", "r²SCAN+rVV10": 3.04, "r²SCAN": 3.08, "PBEsol": 2.5, "LDA": 2.66, "HSE06": 3.77}, {"member": "La", "r²SCAN+rVV10": 1.95, "r²SCAN": 1.98, "PBEsol": 1.48, "LDA": 1.56, "HSE06": 2.69}, {"member": "In", "r²SCAN+rVV10": 2.52, "r²SCAN": 2.53, "PBEsol": 2.01, "LDA": 2.18, "HSE06": 3.3}], "agreement": {"margin": 0.03, "all methods": {"on_each_member's_sign": {"agree": 5, "disagree": 0}, "on_each_pair's_order": {"agree": 9, "disagree": 0, "too_close_to_tell": 1}}, "r²SCAN against r²SCAN+rVV10": {"on_each_member's_sign": {"agree": 5, "disagree": 0}, "on_each_pair's_order": {"agree": 9, "disagree": 0, "too_close_to_tell": 1}, "mean_difference": 0.02, "mean_absolute_difference_as_percent_of_the_mean_size": 0.6, "mean_absolute_difference_in_changes_between_members_as_percent_of_their_mean_size": 1.8}, "PBEsol against r²SCAN+rVV10": {"on_each_member's_sign": {"agree": 5, "disagree": 0}, "on_each_pair's_order": {"agree": 9, "disagree": 0, "too_close_to_tell": 1}, "mean_difference": -0.52, "mean_absolute_difference_as_percent_of_the_mean_size": 16.9, "mean_absolute_difference_in_changes_between_members_as_percent_of_their_mean_size": 9.4}, "LDA against r²SCAN+rVV10": {"on_each_member's_sign": {"agree": 5, "disagree": 0}, "on_each_pair's_order": {"agree": 9, "disagree": 0, "too_close_to_tell": 1}, "mean_difference": -0.44, "mean_absolute_difference_as_percent_of_the_mean_size": 14.3, "mean_absolute_difference_in_changes_between_members_as_percent_of_their_mean_size": 12.3}, "HSE06 against r²SCAN+rVV10": {"on_each_member's_sign": {"agree": 5, "disagree": 0}, "on_each_pair's_order": {"agree": 9, "disagree": 0, "too_close_to_tell": 1}, "mean_difference": 0.792, "mean_absolute_difference_as_percent_of_the_mean_size": 25.7, "mean_absolute_difference_in_changes_between_members_as_percent_of_their_mean_size": 8.1}}}, {"quantity": "the barrier to uniform reversal by the layered hexagonal structure, in meV per formula unit", "methods_and_checks": ["DFT, from structures that the learned potential PET-MAD proposed. Each semilocal functional has its own relaxations, and any other method is a single point on those of r²SCAN+rVV10. A barrier is its top over the starting state, so it leaves out the larger climb from any lower structure on the way. Barriers have no measured values. The nearest checks against measurements follow, for r²SCAN+rVV10. The steepest slope of a uniform reversal's energy against its polarisation, in stress-free cells, against alloy films' coercive fields: 4.0 times as large on 9 values (mark 50%). This missed our marks. In clamped AlScN it's 6 times. Films switch by nuclei and moving walls. That slope's relative changes, against those of coercive fields: the changes are 39% off; 12 of 14 go the right way. This met our marks."], "members": [{"member": "Sc", "r²SCAN+rVV10": 135.3, "r²SCAN": 145.1, "PBEsol": 101.4, "LDA": 96.4, "HSE06": 130.7}, {"member": "B", "r²SCAN+rVV10": 352.2, "r²SCAN": 353.0, "PBEsol": 327.0, "LDA": 336.4, "HSE06": 351.3}, {"member": "Y", "r²SCAN+rVV10": 202.2, "r²SCAN": 207.4, "PBEsol": 163.8, "LDA": 164.5, "HSE06": 190.8}, {"member": "La", "note": "No value, as the reversed state had 1 of its 24 columns turn back."}, {"member": "In", "r²SCAN+rVV10": 382.7, "r²SCAN": 391.4, "PBEsol": 346.6, "LDA": 354.2, "HSE06": 381.4}], "agreement": {"margin": 2.0, "all methods": {"on_each_member's_sign": {"agree": 4, "disagree": 0}, "on_each_pair's_order": {"agree": 6, "disagree": 0}}, "r²SCAN against r²SCAN+rVV10": {"on_each_member's_sign": {"agree": 4, "disagree": 0}, "on_each_pair's_order": {"agree": 6, "disagree": 0}, "mean_difference": 6.12, "mean_absolute_difference_as_percent_of_the_mean_size": 2.3, "mean_absolute_difference_in_changes_between_members_as_percent_of_their_mean_size": 3.4}, "PBEsol against r²SCAN+rVV10": {"on_each_member's_sign": {"agree": 4, "disagree": 0}, "on_each_pair's_order": {"agree": 6, "disagree": 0}, "mean_difference": -33.4, "mean_absolute_difference_as_percent_of_the_mean_size": 12.5, "mean_absolute_difference_in_changes_between_members_as_percent_of_their_mean_size": 4.7}, "LDA against r²SCAN+rVV10": {"on_each_member's_sign": {"agree": 4, "disagree": 0}, "on_each_pair's_order": {"agree": 6, "disagree": 0}, "mean_difference": -30.2, "mean_absolute_difference_as_percent_of_the_mean_size": 11.3, "mean_absolute_difference_in_changes_between_members_as_percent_of_their_mean_size": 8.8}, "HSE06 against r²SCAN+rVV10": {"on_each_member's_sign": {"agree": 4, "disagree": 0}, "on_each_pair's_order": {"agree": 6, "disagree": 0}, "mean_difference": -4.55, "mean_absolute_difference_as_percent_of_the_mean_size": 1.7, "mean_absolute_difference_in_changes_between_members_as_percent_of_their_mean_size": 3.9}}}, {"quantity": "the barrier on the lowest free path found, in meV per formula unit", "methods_and_checks": ["DFT, from structures that the learned potential PET-MAD proposed. Each semilocal functional has its own relaxations, and any other method is a single point on those of r²SCAN+rVV10. A barrier is its top over the starting state, so it leaves out the larger climb from any lower structure on the way. On a free path the rows of atoms needn't reverse in step, so its barrier depends on the cell's size. The main method is r²SCAN+rVV10. The other methods have only the saddle that is highest in the main one. Barriers have no measured values. The nearest checks against measurements follow, for r²SCAN+rVV10. The steepest slope of a uniform reversal's energy against its polarisation, in stress-free cells, against alloy films' coercive fields: 4.0 times as large on 9 values (mark 50%). This missed our marks. In clamped AlScN it's 6 times. Films switch by nuclei and moving walls. That slope's relative changes, against those of coercive fields: the changes are 39% off; 12 of 14 go the right way. This met our marks."], "members": [{"member": "Sc", "r²SCAN+rVV10": 77.6, "r²SCAN": 75.3, "PBEsol": 72.8, "LDA": 75.4, "HSE06": 73.5}, {"member": "B", "r²SCAN+rVV10": 69.5, "r²SCAN": 62.1, "PBEsol": 79.6, "LDA": 87.4, "HSE06": 69.0}, {"member": "Y", "r²SCAN+rVV10": 61.8, "r²SCAN": 58.7, "PBEsol": 60.6, "LDA": 63.3, "HSE06": 58.3}, {"member": "La", "note": "No value, for a reason that its own record gives."}, {"member": "In", "r²SCAN+rVV10": 104.3, "r²SCAN": 99.8, "PBEsol": 99.8, "LDA": 104.7, "HSE06": 99.7}], "agreement": {"margin": 2.0, "all methods": {"on_each_member's_sign": {"agree": 4, "disagree": 0}, "on_each_pair's_order": {"agree": 5, "disagree": 1}}, "r²SCAN against r²SCAN+rVV10": {"on_each_member's_sign": {"agree": 4, "disagree": 0}, "on_each_pair's_order": {"agree": 6, "disagree": 0}, "mean_difference": -4.32, "mean_absolute_difference_as_percent_of_the_mean_size": 5.5, "mean_absolute_difference_in_changes_between_members_as_percent_of_their_mean_size": 12.3}, "PBEsol against r²SCAN+rVV10": {"on_each_member's_sign": {"agree": 4, "disagree": 0}, "on_each_pair's_order": {"agree": 5, "disagree": 1}, "mean_difference": -0.1, "mean_absolute_difference_as_percent_of_the_mean_size": 6.6, "mean_absolute_difference_in_changes_between_members_as_percent_of_their_mean_size": 35.4}, "LDA against r²SCAN+rVV10": {"on_each_member's_sign": {"agree": 4, "disagree": 0}, "on_each_pair's_order": {"agree": 5, "disagree": 1}, "mean_difference": 4.4, "mean_absolute_difference_as_percent_of_the_mean_size": 7.0, "mean_absolute_difference_in_changes_between_members_as_percent_of_their_mean_size": 45.3}, "HSE06 against r²SCAN+rVV10": {"on_each_member's_sign": {"agree": 4, "disagree": 0}, "on_each_pair's_order": {"agree": 6, "disagree": 0}, "mean_difference": -3.17, "mean_absolute_difference_as_percent_of_the_mean_size": 4.1, "mean_absolute_difference_in_changes_between_members_as_percent_of_their_mean_size": 9.5}}}, {"quantity": "the polarisation that reverses by the layered hexagonal structure, in μC/cm²", "methods_and_checks": ["DFT, from structures that the learned potential PET-MAD proposed. Each semilocal functional has its own relaxations, and any other method is a single point on those of r²SCAN+rVV10. The nearest checks against measurements follow, for r²SCAN+rVV10. The polarisation, against the remanent one of AlScN, AlBN, AlYN, AlGdN, GaScN and ZnMgO films: 7% off on 15 values (mark 10%); the changes are 37% off; 6 of 6 go the right way. This met our marks."], "members": [{"member": "Sc", "r²SCAN+rVV10": 119.7, "r²SCAN": 119.8, "PBEsol": 118.3, "LDA": 119.6}, {"member": "B", "r²SCAN+rVV10": 150.5, "r²SCAN": 150.1, "PBEsol": 149.7, "LDA": 152.1}, {"member": "Y", "r²SCAN+rVV10": 116.9, "r²SCAN": 116.7, "PBEsol": 115.5, "LDA": 117.2}, {"member": "La", "note": "No value, as the reversed state had 1 of its 24 columns turn back."}, {"member": "In", "r²SCAN+rVV10": 130.7, "r²SCAN": 130.2, "PBEsol": 130.0, "LDA": 132.3}], "agreement": {"margin": 0.3, "all methods": {"on_each_member's_sign": {"agree": 4, "disagree": 0}, "on_each_pair's_order": {"agree": 6, "disagree": 0}}, "r²SCAN against r²SCAN+rVV10": {"on_each_member's_sign": {"agree": 4, "disagree": 0}, "on_each_pair's_order": {"agree": 6, "disagree": 0}, "mean_difference": -0.25, "mean_absolute_difference_as_percent_of_the_mean_size": 0.2, "mean_absolute_difference_in_changes_between_members_as_percent_of_their_mean_size": 1.8}, "PBEsol against r²SCAN+rVV10": {"on_each_member's_sign": {"agree": 4, "disagree": 0}, "on_each_pair's_order": {"agree": 6, "disagree": 0}, "mean_difference": -1.08, "mean_absolute_difference_as_percent_of_the_mean_size": 0.8, "mean_absolute_difference_in_changes_between_members_as_percent_of_their_mean_size": 2.4}, "LDA against r²SCAN+rVV10": {"on_each_member's_sign": {"agree": 4, "disagree": 0}, "on_each_pair's_order": {"agree": 6, "disagree": 0}, "mean_difference": 0.85, "mean_absolute_difference_as_percent_of_the_mean_size": 0.7, "mean_absolute_difference_in_changes_between_members_as_percent_of_their_mean_size": 5.7}}}]}